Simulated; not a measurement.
{"material": "SrTiO₃/LaAl₀.₅Ga₀.₅O₃ on SrTiO₃(001)", "family": "junctions of perovskite oxides", "design": {"substrate": "SrTiO3", "face": "001", "first": "SrTiO3", "second": "LaAl0.5Ga0.5O3"}, "junction": "SrTiO₃/LaAl₀.₅Ga₀.₅O₃ on SrTiO₃(001)", "structure": "perovskite", "substrate": "SrTiO₃", "face": "(001)", "method": {"program": "dft", "version": "0.2.0 for most permittivities and relaxations of superlattices", "settings": "PAW at 520 eV. Each layer is relaxed in r²SCAN as a strained bulk crystal. Its band edges are those of a dielectric-dependent hybrid, which is PBE0 with its share of exact exchange set once to the inverse of the layer's electronic permittivity in r²SCAN. r²SCAN adds the shifts from a finer k-mesh and from spin–orbit coupling. The potentials at the atoms of an r²SCAN superlattice line up the two layers, whose middles are held while the interfaces relax, and the barriers are the mean of its two interfaces'."}, "check_against_measurements": {"summary": "The barrier for holes was compared with five measured junctions (Schafranek et al., 2011; Treske et al., 2015; Baniecki et al., 2017; Kim et al., 2019; Hoffmann et al., 2026), which are too few for a verdict. Two of the five are photoemission values that their authors think 0.3 and 0.4 eV too small, and two more junctions were left out since laboratories disagree. Its mean error was 0.58 eV in a value, more than the measured values' mean size of 0.34 eV, and 0.43 eV in a change between two junctions, which beats predicting no change (0.73 eV) only through one of the five. Two barriers calculated as 1.1 eV were measured as 0.16 and 0.30 eV, and one calculated as −0.54 eV as 0.15 eV. HSE06, which hadn't been chosen beforehand, did better on the same five, with 0.37 eV in a value and 0.16 eV in a change. The barrier for electrons did worse than predicting no change, with a mean error of 1.2 eV on six junctions, whose values were derived from valence offsets and gaps, or from tunnelling fits that their authors call underestimates (Kim et al., 2017 and 2019; Cho et al., 2021). Alloys and the gaps are unchecked.", "properties": {"barrier for holes": {"bar": "missed, with too few cases, an error in a change of 0.43 eV, against a bar of 0.35 and 0.73 for predicting no change, and an error in a value of 0.58 eV, against a bar of 0.17", "least_change_taken_as_resolved": "0.75 eV"}}, "failed": {"barrier for electrons": "an error in a change of 0.83 eV, against a bar of 0.13 and 0.27 for predicting no change"}}, "warnings": "An alloy is one small ordered cell, the interfaces are undoped, and the atoms don't vibrate. Whether a layer could be grown, or would relax its strain, separate or take another structure, is untested. Each bulk layer keeps a centre of inversion, so a ferroelectric is calculated unpolarised. The superlattice's free planes can polarise. In five junctions with a titanate, barring their moves in the plane changed the r²SCAN line-up by up to 0.05 eV. Relaxed in the DFT code's r²SCAN, eleven alloys' lattice constants lay from 0.1% below to 0.8% above the interpolated ones, so an alloy's strains can be out by that much. Two B cations in equal amounts are in rock-salt order, whose gap may be far from a random alloy's. The layers share an AO plane at one interface and a BO₂ plane at the other, and the barriers are the mean of the two. Those planes leave no charge even where the cations' valences differ, so any electron gas is left out.", "definitions": "The barrier for electrons is the second layer's conduction edge less the first's, and that for holes is the first's valence edge less the second's. Of the four methods, the last is the result, and the only one that the check against measurements speaks of. The substrate only sets the lattice in the plane. Strain is positive under tension, against a lattice that in an alloy is interpolated linearly between calculated ones.", "barriers_from_the_first_layer_into_the_second_eV": {"r²SCAN": {"electrons": 1.966, "holes": -0.075}, "HSE06": {"electrons": 1.744, "holes": -0.006}, "dielectric-dependent hybrid": {"electrons": 1.92, "holes": 0.251}, "that hybrid with spin–orbit coupling": {"electrons": 1.933, "holes": 0.251}}, "calculated_alignment": "straddling (type I)", "layers": [{"material": "SrTiO₃", "is_an_ordered_model_of_an_alloy": false, "strains_along_the_cell_vectors_in_the_plane_percent": [0.0, 0.0], "principal_strains_in_the_plane_percent": [0.0, 0.0], "strain_along_the_growth_percent": -0.07, "mean_bonds_A": {"Ti–O": 1.955}, "mean_B_O_B_angles_degrees": {"in the plane": 174.8, "across the plane": 172.7}, "electronic_permittivity_r2scan": 5.65, "share_of_exact_exchange": 0.177, "orbitals_of_the_edges_r2scan": {"valence": {"O 2p": 0.995, "Ti 3d": 0.005}, "conduction": {"Ti 3d": 1.0}}, "gap_eV": {"r²SCAN": 2.306, "HSE06": 3.384, "dielectric-dependent hybrid": 3.457, "that hybrid with spin–orbit coupling": 3.447}, "structure_before_relaxing_A": {"symbols": ["O", "O", "O", "O", "O", "O", "O", "O", "O", "O", "O", "O", "Ti", "Ti", "Ti", "Ti", "Sr", "Sr", "Sr", "Sr"], "cell": [[5.524, 0.0, 0.0], [0.0, 5.524, 0.0], [0.0, 0.0, 7.812]], "positions": [[1.2429, 1.5191, -0.195303], [4.0049, 1.2429, 0.195303], [1.5191, 4.2811, -0.195303], [4.2811, 4.0049, 0.195303], [0.276196, 0.0, 1.953], [2.485804, 2.762, 1.953], [1.2429, 1.5191, 4.101303], [4.0049, 1.2429, 3.710697], [1.5191, 4.2811, 4.101303], [4.2811, 4.0049, 3.710697], [-0.276196, 0.0, 5.859], [3.038196, 2.762, 5.859], [0.0, 0.0, 0.0], [2.762, 2.762, 0.0], [0.0, 0.0, 3.906], [2.762, 2.762, 3.906], [2.762, 0.0, 1.953], [0.0, 2.762, 1.953], [2.762, 0.0, 5.859], [0.0, 2.762, 5.859]]}, "structure_after_relaxing_A": {"symbols": ["O", "O", "O", "O", "O", "O", "O", "O", "O", "O", "O", "O", "Ti", "Ti", "Ti", "Ti", "Sr", "Sr", "Sr", "Sr"], "cell": [[5.524, 0.0, 0.0], [0.0, 5.524, 0.0], [0.0, 0.0, 7.806598]], "positions": [[1.380011, 1.382032, 7.718395], [4.142011, 1.379968, 0.088204], [1.381989, 4.144032, 7.718395], [4.143989, 4.141968, 0.088204], [0.123908, 0.000296, 1.95165], [2.638092, 2.762296, 1.95165], [1.380011, 1.382032, 3.991503], [4.142011, 1.379968, 3.815095], [1.381989, 4.144032, 3.991503], [4.143989, 4.141968, 3.815095], [5.400092, -0.000296, 5.854949], [2.885908, 2.761704, 5.854949], [0.0, -0.0, -0.0], [2.762, 2.762, -0.0], [0.0, -0.0, 3.903299], [2.762, 2.762, 3.903299], [2.764419, -0.000317, 1.95165], [-0.002419, 2.761683, 1.95165], [2.759581, 0.000317, 5.854949], [0.002419, 2.762317, 5.854949]]}}, {"material": "LaAl₀.₅Ga₀.₅O₃", "is_an_ordered_model_of_an_alloy": true, "strains_along_the_cell_vectors_in_the_plane_percent": [1.62, 1.62], "principal_strains_in_the_plane_percent": [1.62, 1.62], "strain_along_the_growth_percent": -1.57, "mean_bonds_A": {"Al–O": 1.918, "Ga–O": 1.987}, "mean_B_O_B_angles_degrees": {"in the plane": 165.9, "across the plane": 159.7}, "electronic_permittivity_r2scan": 4.49, "share_of_exact_exchange": 0.223, "orbitals_of_the_edges_r2scan": {"valence": {"O 2p": 0.94, "La 5p": 0.011, "La 5d": 0.039, "La 4f": 0.007}, "conduction": {"O 2s": 0.051, "O 2p": 0.035, "Al 3s": 0.005, "Ga 4s": 0.01, "La 5d": 0.846, "La 4f": 0.052}}, "gap_eV": {"r²SCAN": 4.197, "HSE06": 5.123, "dielectric-dependent hybrid": 5.629, "that hybrid with spin–orbit coupling": 5.631}, "structure_before_relaxing_A": {"symbols": ["O", "O", "O", "O", "O", "O", "O", "O", "O", "O", "O", "O", "Al", "Ga", "Ga", "Al", "La", "La", "La", "La"], "cell": [[5.524, 0.0, 0.0], [0.0, 5.524, 0.0], [0.0, 0.0, 7.61329]], "positions": [[1.2429, 1.5191, -0.190349], [4.0049, 1.2429, 0.190349], [1.5191, 4.2811, -0.190349], [4.2811, 4.0049, 0.190349], [0.276176, 0.0, 1.903322], [2.485824, 2.762, 1.903322], [1.2429, 1.5191, 3.996993], [4.0049, 1.2429, 3.616296], [1.5191, 4.2811, 3.996993], [4.2811, 4.0049, 3.616296], [-0.276176, 0.0, 5.709967], [3.038176, 2.762, 5.709967], [0.0, 0.0, 0.0], [2.762, 2.762, 0.0], [0.0, 0.0, 3.806645], [2.762, 2.762, 3.806645], [2.762, 0.0, 1.903322], [0.0, 2.762, 1.903322], [2.762, 0.0, 5.709967], [0.0, 2.762, 5.709967]]}, "structure_after_relaxing_A": {"symbols": ["O", "O", "O", "O", "O", "O", "O", "O", "O", "O", "O", "O", "Al", "Ga", "Ga", "Al", "La", "La", "La", "La"], "cell": [[5.524, 0.0, 0.0], [0.0, 5.524, 0.0], [0.006095, 0.0, 7.565985]], "positions": [[1.358656, 1.357081, 7.324266], [4.169997, 1.355478, 0.241702], [1.360097, 4.168522, 7.324282], [4.171439, 4.166919, 0.241718], [0.339908, 0.000295, 1.859925], [2.425139, 2.762295, 1.923067], [1.411045, 1.406522, 4.024695], [4.117609, 1.404919, 3.541274], [1.412486, 4.119081, 4.02471], [4.11905, 4.117478, 3.54129], [5.190186, -0.000295, 5.70606], [3.104956, 2.761705, 5.642917], [0.0, -0.0, 0.0], [2.762, 2.762, 0.0], [0.003047, -0.0, 3.782992], [2.765047, 2.762, 3.782992], [2.777751, -0.000713, 1.892149], [-0.012704, 2.761287, 1.890843], [2.752344, 0.000713, 5.673835], [0.018798, 2.762713, 5.675142]]}}], "superlattice": {"thicknesses_A": {"LaAl₀.₅Ga₀.₅O₃": 20.8, "SrTiO₃": 25.4}, "atoms_held": [1, 3, 6, 8, 11, 14, 17, 20, 23, 26, 29, 31, 34, 36, 39, 42, 45, 48, 51, 53, 56, 59, 63, 66, 70, 73, 76, 79, 82, 85, 89, 92, 95, 98, 102, 105, 108, 111, 115, 118], "structure_before_relaxing_A": {"symbols": ["O", "O", "O", "O", "O", "O", "O", "O", "O", "O", "O", "O", "O", "O", "O", "O", "O", "O", "O", "O", "O", "O", "O", "O", "O", "O", "O", "O", "O", "O", "O", "O", "O", "Al", "Al", "Al", "Ga", "Ga", "Ga", "Ga", "Ga", "Al", "Al", "Al", "La", "La", "La", "La", "La", "La", "La", "La", "La", "La", "La", "O", "O", "O", "O", "O", "O", "O", "O", "O", "O", "O", "O", "O", "O", "O", "O", "O", "O", "O", "O", "O", "O", "O", "O", "O", "O", "O", "O", "O", "O", "O", "O", "O", "O", "O", "O", "O", "O", "O", "Ti", "Ti", "Ti", "Ti", "Ti", "Ti", "Ti", "Ti", "Ti", "Ti", "Ti", "Ti", "Ti", "Sr", "Sr", "Sr", "Sr", "Sr", "Sr", "Sr", "Sr", "Sr", "Sr", "Sr", "Sr", "Sr"], "cell": [[5.524, 0.0, 0.0], [0.0, 5.524, 0.0], [0.016761, 0.0, 46.177902]], "positions": [[1.369322, 1.357081, 45.936184], [1.358656, 1.357081, 7.324266], [1.364751, 1.357081, 14.890251], [4.176092, 1.355478, 7.807687], [4.182187, 1.355478, 15.373672], [1.370763, 4.168522, 45.9362], [1.360097, 4.168522, 7.324282], [1.366192, 4.168522, 14.890267], [4.177534, 4.166919, 7.807703], [4.183629, 4.166919, 15.373688], [0.339908, 0.000295, 1.859925], [0.346003, 0.000295, 9.42591], [0.352098, 0.000295, 16.991895], [2.425139, 2.762295, 1.923067], [2.431234, 2.762295, 9.489052], [2.437329, 2.762295, 17.055037], [1.411045, 1.406522, 4.024695], [1.41714, 1.406522, 11.59068], [1.423235, 1.406522, 19.156665], [4.117609, 1.404919, 3.541274], [4.123704, 1.404919, 11.107259], [4.129799, 1.404919, 18.673244], [1.412486, 4.119081, 4.02471], [1.418581, 4.119081, 11.590695], [1.424676, 4.119081, 19.15668], [4.11905, 4.117478, 3.54129], [4.125145, 4.117478, 11.107275], [4.13124, 4.117478, 18.67326], [5.190186, 5.523705, 5.70606], [5.196281, 5.523705, 13.272045], [3.104956, 2.761705, 5.642917], [3.111051, 2.761705, 13.208902], [3.117146, 2.761705, 20.774887], [0.0, 0.0, 0.0], [0.006095, 0.0, 7.565985], [0.01219, 0.0, 15.13197], [2.768095, 2.762, 7.565985], [2.77419, 2.762, 15.13197], [0.003047, 0.0, 3.782992], [0.009142, 0.0, 11.348977], [0.015237, 0.0, 18.914962], [2.765047, 2.762, 3.782992], [2.771142, 2.762, 11.348977], [2.777237, 2.762, 18.914962], [2.777751, 5.523287, 1.892149], [2.783846, 5.523287, 9.458134], [2.789941, 5.523287, 17.024119], [5.511296, 2.761287, 1.890843], [5.517391, 2.761287, 9.456828], [5.523486, 2.761287, 17.022813], [2.752344, 0.000713, 5.673835], [2.758439, 0.000713, 13.23982], [0.018798, 2.762713, 5.675142], [0.024893, 2.762713, 13.241127], [0.030988, 2.762713, 20.807112], [1.396772, 1.382032, 22.669905], [1.396772, 1.382032, 30.476503], [1.396772, 1.382032, 38.283101], [4.158772, 1.379968, 22.846312], [4.158772, 1.379968, 30.65291], [4.158772, 1.379968, 38.459508], [4.142011, 1.379968, 0.088204], [1.39875, 4.144032, 22.669905], [1.39875, 4.144032, 30.476503], [1.39875, 4.144032, 38.283101], [4.16075, 4.141968, 22.846312], [4.16075, 4.141968, 30.65291], [4.16075, 4.141968, 38.459508], [4.143989, 4.141968, 0.088204], [0.140669, 0.000296, 24.709758], [0.140669, 0.000296, 32.516356], [0.140669, 0.000296, 40.322954], [2.654853, 2.762296, 24.709758], [2.654853, 2.762296, 32.516356], [2.654853, 2.762296, 40.322954], [1.396772, 1.382032, 26.749611], [1.396772, 1.382032, 34.556209], [1.396772, 1.382032, 42.362807], [4.158772, 1.379968, 26.573203], [4.158772, 1.379968, 34.379801], [4.158772, 1.379968, 42.186399], [1.39875, 4.144032, 26.749611], [1.39875, 4.144032, 34.556209], [1.39875, 4.144032, 42.362807], [4.16075, 4.141968, 26.573203], [4.16075, 4.141968, 34.379801], [4.16075, 4.141968, 42.186399], [5.416853, 5.523704, 20.806459], [5.416853, 5.523704, 28.613057], [5.416853, 5.523704, 36.419655], [5.416853, 5.523704, 44.226253], [2.902669, 2.761704, 28.613057], [2.902669, 2.761704, 36.419655], [2.902669, 2.761704, 44.226253], [0.016761, 0.0, 22.758108], [0.016761, 0.0, 30.564706], [0.016761, 0.0, 38.371304], [2.778761, 2.762, 22.758108], [2.778761, 2.762, 30.564706], [2.778761, 2.762, 38.371304], [2.762, 2.762, -0.0], [0.016761, 0.0, 26.661407], [0.016761, 0.0, 34.468005], [0.016761, 0.0, 42.274603], [2.778761, 2.762, 26.661407], [2.778761, 2.762, 34.468005], [2.778761, 2.762, 42.274603], [2.78118, 5.523683, 24.709758], [2.78118, 5.523683, 32.516356], [2.78118, 5.523683, 40.322954], [0.014342, 2.761683, 24.709758], [0.014342, 2.761683, 32.516356], [5.538342, 2.761683, 40.322954], [2.776342, 0.000317, 20.806459], [2.776342, 0.000317, 28.613057], [2.776342, 0.000317, 36.419655], [2.776342, 0.000317, 44.226253], [0.01918, 2.762317, 28.613057], [0.01918, 2.762317, 36.419655], [0.01918, 2.762317, 44.226253]]}, "structure_after_relaxing_A": {"symbols": ["O", "O", "O", "O", "O", "O", "O", "O", "O", "O", "O", "O", "O", "O", "O", "O", "O", "O", "O", "O", "O", "O", "O", "O", "O", "O", "O", "O", "O", "O", "O", "O", "O", "Al", "Al", "Al", "Ga", "Ga", "Ga", "Ga", "Ga", "Al", "Al", "Al", "La", "La", "La", "La", "La", "La", "La", "La", "La", "La", "La", "O", "O", "O", "O", "O", "O", "O", "O", "O", "O", "O", "O", "O", "O", "O", "O", "O", "O", "O", "O", "O", "O", "O", "O", "O", "O", "O", "O", "O", "O", "O", "O", "O", "O", "O", "O", "O", "O", "O", "Ti", "Ti", "Ti", "Ti", "Ti", "Ti", "Ti", "Ti", "Ti", "Ti", "Ti", "Ti", "Ti", "Sr", "Sr", "Sr", "Sr", "Sr", "Sr", "Sr", "Sr", "Sr", "Sr", "Sr", "Sr", "Sr"], "cell": [[5.524, 0.0, 0.0], [0.0, 5.524, 0.0], [0.016761, 0.0, 46.177902]], "positions": [[1.405935, 1.349505, 46.04399], [1.358656, 1.357081, 7.324266], [1.366628, 1.355411, 14.89043], [4.176092, 1.355478, 7.807687], [4.182525, 1.357588, 15.372082], [1.384082, 4.131963, 46.045222], [1.360097, 4.168522, 7.324282], [1.360504, 4.164807, 14.892284], [4.177534, 4.166919, 7.807703], [4.176043, 4.176215, 15.373172], [0.296156, 0.001681, 1.849695], [0.346003, 0.000295, 9.42591], [0.339596, 0.003285, 16.987302], [2.485692, 2.763501, 1.915751], [2.431234, 2.762295, 9.489052], [2.459329, 2.761232, 17.050677], [1.354747, 1.46095, 3.998535], [1.41714, 1.406522, 11.59068], [1.381682, 1.442026, 19.120019], [4.058429, 1.341508, 3.543199], [4.123704, 1.404919, 11.107259], [4.132736, 1.420243, 18.716346], [1.470419, 4.171186, 3.998116], [1.418581, 4.119081, 11.590695], [1.384741, 4.091687, 19.116854], [4.17675, 4.051421, 3.543633], [4.125145, 4.117478, 11.107275], [4.132765, 4.110133, 18.711361], [5.195709, 5.511866, 5.700719], [5.196281, 5.523705, 13.272045], [3.098585, 2.747047, 5.641023], [3.111051, 2.761705, 13.208902], [3.042058, 2.764491, 20.822048], [0.009743, -0.014346, -0.033375], [0.006095, 0.0, 7.565985], [0.008599, 0.001968, 15.13102], [2.768095, 2.762, 7.565985], [2.778236, 2.763574, 15.132232], [-0.00556, -0.004695, 3.773024], [0.009142, 0.0, 11.348977], [0.023547, 0.005555, 18.903048], [2.772364, 2.757086, 3.785461], [2.771142, 2.762, 11.348977], [2.757349, 2.76589, 18.913336], [2.765539, 5.495287, 1.867028], [2.783846, 5.523287, 9.458134], [2.792856, 5.528363, 17.042278], [5.511659, 2.733854, 1.8683], [5.517391, 2.761287, 9.456828], [5.533096, 2.766408, 17.027574], [2.751709, 0.021761, 5.668704], [2.758439, 0.000713, 13.23982], [0.019343, 2.783101, 5.670596], [0.024893, 2.762713, 13.241127], [0.020677, 2.777605, 20.740276], [1.330525, 1.444605, 22.578935], [1.396772, 1.382032, 30.476503], [1.395684, 1.385253, 38.281197], [4.117098, 1.348202, 22.906284], [4.158772, 1.379968, 30.65291], [4.152676, 1.376605, 38.470005], [4.171791, 1.364644, 0.189845], [1.408486, 4.157158, 22.590825], [1.39875, 4.144032, 30.476503], [1.404779, 4.142884, 38.281716], [4.196387, 4.095743, 22.907158], [4.16075, 4.141968, 30.65291], [4.16157, 4.13314, 38.470423], [4.157703, 4.151704, 0.192142], [0.198562, 0.006669, 24.70634], [0.140669, 0.000296, 32.516356], [0.154546, -0.004021, 40.328144], [2.599977, 2.761288, 24.705762], [2.654853, 2.762296, 32.516356], [2.636364, 2.756572, 40.333767], [1.403022, 1.375423, 26.771523], [1.396772, 1.382032, 34.556209], [1.400589, 1.372314, 42.397599], [4.162772, 1.382919, 26.54917], [4.158772, 1.379968, 34.379801], [4.159053, 1.377319, 42.176963], [1.392888, 4.138129, 26.768802], [1.39875, 4.144032, 34.556209], [1.392077, 4.128522, 42.396441], [4.156298, 4.147331, 26.545589], [4.16075, 4.141968, 34.379801], [4.151769, 4.139876, 42.17582], [5.302955, 5.514016, 20.855563], [5.404254, 5.522993, 28.610187], [5.416853, 5.523704, 36.419655], [5.371022, 5.515152, 44.255656], [2.915361, 2.763132, 28.61019], [2.902669, 2.761704, 36.419655], [2.962381, 2.755677, 44.233742], [-0.002434, 0.00394, 22.749512], [0.016761, 0.0, 30.564706], [0.018795, -0.001975, 38.400559], [2.789173, 2.766026, 22.73727], [2.778761, 2.762, 30.564706], [2.776874, 2.759874, 38.359229], [2.720187, 2.747026, -0.058088], [0.019989, -0.008232, 26.659926], [0.016761, 0.0, 34.468005], [0.006371, -0.009103, 42.344581], [2.771146, 2.753115, 26.654795], [2.778761, 2.762, 34.468005], [2.777954, 2.752807, 42.24901], [2.782414, 5.513596, 24.729592], [2.78118, 5.523683, 32.516356], [2.779891, 5.51873, 40.325765], [0.011453, 2.752073, 24.725004], [0.014342, 2.761683, 32.516356], [5.536557, 2.757013, 40.326973], [2.757691, 0.01232, 20.773725], [2.777601, -0.003002, 28.618828], [2.776342, 0.000317, 36.419655], [2.770969, -0.014196, 44.213833], [0.017069, 2.759263, 28.618364], [0.01918, 2.762317, 36.419655], [0.014402, 2.749785, 44.217831]]}}, "run_times": ["r²SCAN relaxation of a strained layer in the DFT code, 2 runs (20 atoms): 23 to 38 s each on 16 vCPUs (AMD EPYC).", "r²SCAN bands and permittivity of a strained layer in the DFT code (20 atoms): 263 s on 16 vCPUs (AMD EPYC).", "r²SCAN, HSE06, dielectric-dependent hybrid and spin–orbit levels of a strained layer in the DFT code, 2 runs (20 atoms): 81 to 199 s each on 16 vCPUs (AMD EPYC, Intel Xeon).", "r²SCAN relaxation of a strained layer in the DFT code, 2 runs (20 atoms): 50 to 114 s each on 16 vCPUs (AMD EPYC, Intel Xeon).", "r²SCAN bands and permittivity of a strained layer in the DFT code (20 atoms): 53 s on 16 vCPUs (AMD EPYC).", "r²SCAN relaxation of the superlattice (120 atoms): 158 s on 16 vCPUs (AMD EPYC)."]}